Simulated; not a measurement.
{"formula": "RbLiMoO4", "space_group": "Cc", "property": "surface energy and band edges", "of": {"face": "(3 1 -1)", "terminations": ["O, with O at 0.36 Å beneath it as cut", "O, with O at 0.45 Å beneath it as cut"]}, "method": {"name": "r²SCAN on a slab, with HSE06 for the band edges that are marked so", "program": "dft", "known_error": "In our tests on ten faces, ionisation energies were on average 0.4 eV off in HSE06 and 0.8 in r²SCAN, and up to 1.1 and 1.7 too low (MgO), and seven faces' affinities 0.3 and 0.4 eV off on average, and up to 0.9 and 1.2; the surface energy is untested."}, "notes": ["Those differ slightly, which adds to the error of any difference between the runs, and can by itself fail a check.", "The band edges are the crystal's own, and leave out the face's states in the gap, which either side may hold.", "The cut isn't flat, but goes round some atoms.", "The cut breaks 10.9 Rb–O (2.92 to 3.28 Å) and 4.4 Li–O (1.90 to 1.93 Å) bonds per nm², for the two new faces together.", "The slab's two sides differ, so its energy and stress are their means, and any pair of numbers is in the order of the terminations.", "The slab is bare and stoichiometric. A learned potential (PET-OMat) chose its cut and starting positions, from which r²SCAN relaxed it, with its middle held. A reconstruction may have been missed.", "The remaining notes are on the crystal's structure and ground state.", "In a wide-gap oxide of Ti, V, Nb, Ta, Mo or W, the gap in r²SCAN is typically 0 to 15% below the measured edge of absorption, by our tests."], "values": {"mean_surface_energy_J_per_m2": 0.35, "ionisation_energy_eV": [7.49, 7.89], "electron_affinity_eV": [2.44, 2.85], "ionisation_energy_hse06_eV": [8.25, 8.67], "electron_affinity_hse06_eV": [2.11, 2.52], "filled_surface_states_above_valence_top_eV": 0.7, "mean_tensile_surface_stress_averaged_over_directions_N_per_m": 0.1, "outer_atoms_move_out_from_slab_middle_A": [{"O": -0.18}, {"O": -0.18}]}, "structure": {"cell": {"a": 9.717, "b": 5.668, "c": 10.034, "beta": 111.07}, "sites": [["Rb", "4a", 0, 0.2187, 0], ["Li", "4a", 0.1194, 0.2407, 0.3708], ["Mo", "4a", 0.2444, 0.2499, 0.7468], ["O", "4a", 0.1152, 0.0594, 0.7783], ["O", "4a", 0.2022, 0.4546, 0.2739], ["O", "4a", 0.236, 0.2118, 0.5693], ["O", "4a", 0.4243, 0.1851, 0.8661]], "relaxed_in": "r²SCAN", "starting_structure": "a calculated one from the Materials Project", "slab": {"atoms": 84, "thickness_A": 16.9, "surface_cell": {"a": 9.79, "b": 9.86, "gamma": 108.2}}}, "ground_state": {"method": "r²SCAN", "program": "dft", "energy_above_hull_meV_per_atom": 0, "magnetic_order": "none"}, "run_times": {"this_property": ["The learned potential PET-OMat, first guess at the structure, which DFT may not use (14 atoms): 12 s on 4 vCPUs (AMD EPYC).", "The learned potential PET-OMat, screening and relaxations of candidate slabs, 5 runs (at most 128 atoms): from 98 s (1 face) to 15 min (15 faces) on 16 vCPUs (AMD EPYC), summing to 26 min.", "r²SCAN single point, 18 runs: from 9 s (28 atoms, 24 k-points) to 11 min (140 atoms, 30 k-points, cell with vacuum) on 16 vCPUs (AMD EPYC), summing to 37 min.", "r²SCAN single point, 3 runs (14 atoms): from 9 s to 17 s (both of those: 48 k-points) on 4 vCPUs, summing to 38 s.", "r²SCAN single point (14 atoms, 81 k-points): 37 s on 4 vCPUs (Intel Xeon Platinum 8175M).", "r²SCAN single point (56 atoms, 9 k-points, cell with vacuum): 4 s on one H100 GPU.", "r²SCAN single point, 2 runs: 17 s (28 atoms, 36 k-points) and 43 s (84 atoms, 6 k-points, cell with vacuum) on 16 vCPUs.", "r²SCAN relaxation in a fixed cell (56 atoms, 4 k-points, cell with vacuum, 6 steps): 2.2 min on 4 vCPUs (Intel Xeon Platinum 8259CL).", "r²SCAN relaxation in a fixed cell (84 atoms, 4 k-points, cell with vacuum, 5 steps): 42 s on 16 vCPUs (AMD EPYC).", "r²SCAN relaxation in a fixed cell, 2 runs (4 k-points, cell with vacuum): 50 s (84 atoms, 6 steps) and 2.4 min (140 atoms, 7 steps) on 16 vCPUs (AMD EPYC).", "r²SCAN single point with band energies, 2 runs (bands at 14 k-points, cell with vacuum): 1.8 min (84 atoms, 9 k-points) and 4.7 min (140 atoms, 6 k-points) on 16 vCPUs (AMD EPYC).", "r²SCAN single point with band energies, 2 runs (14 atoms, bands at 1 k-point): 10 s (24 k-points) and 10 s (30 k-points) on 4 vCPUs (Intel Xeon).", "HSE06 single point with band energies (14 atoms, 24 k-points, bands at 2 k-points): 16 s on 16 vCPUs (AMD EPYC).", "HSE06 single point (56 atoms, 4 k-points, cell with vacuum): 75 s on 16 vCPUs (AMD EPYC).", "r²SCAN single point, 4 runs (cell with vacuum): from 77 s (70 atoms, 8 k-points) to 12 min (70 atoms, 60 k-points) on 16 vCPUs (AMD EPYC), summing to 21 min.", "Together these used 26 vCPU-hours and 4 s of an H100.", "These runs were for 7 cuts of its faces together."]}}